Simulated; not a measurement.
{"material": "TiGa₃ on diamond(110)", "family": "contacts to diamond", "design": {"semiconductor": "diamond", "face": "(110)", "contact": "TiGa3", "termination": null}, "name": "TiGa₃ on diamond(110)", "semiconductor": "diamond", "semiconductor_face": "(110)", "contact": "TiGa3", "contact_structure": "relaxed from COD 1533859", "contact_space_group": "I4/mmm", "spin": "none, so any magnetic order is left out", "terminating_element": null, "segregated_element": null, "method": "Periodic cells of alternating semiconductor and contact, each with two interfaces and its own orientation of the contact, which takes the strain. The learned potential PET-MAD chose each cell's endings and arrangement. Our DFT code then relaxed all but the semiconductor's middle in r²SCAN (PAW, 480 eV). A barrier joins r²SCAN's Fermi level to the bulk's HSE06 band edges through the electrostatic potential in that middle, with spin–orbit coupling in the valence edge. It and the interface energy are means of the cell's two interfaces. The interface energy is against the bulk semiconductor and the strained contact, whose strain energy is the learned potential's, at the chemical potentials given, which are in the middle of any range that is left free, and against the pure element for any added atoms. That with no reservoir has each cell at the potentials that favour it least, of those that the two crystals allow. A relaxation has settled once its forces are under 0.12 eV/Å and the next step promises under 0.03 eV, or once they are under 0.35 eV/Å and two steps have gained under 0.03 eV.", "check_against_measurements": {"summary": "This method failed its comparison with measurements on such contacts. Against published hole barriers of 38 contacts on bare or terminated diamond, it was 0.62 eV off (root mean square), and 0.31 eV too high on average. The difference between two contacts or terminations was 0.66 eV off, which ties with the 0.67 eV of predicting none. Compounds and interface energies are unchecked. That comparison came before terminated faces were made to keep their order, and a rerun of most of those cases was no better. The calculated gap is 5.30 eV, against a measured 5.47 (as quoted by Baumann and Nemanich, Journal of Applied Physics 83, 2072, 1998). So these values are this method's, and aren't known to be a real contact's.", "properties": {}}, "notes": ["every interface is clean and at 0 K; the search lets the outer 3 to 4 Å of each crystal mix, which for a reactive metal can take up most or all of the contact, as that may be only 11 Å thick", "the search is short and can miss the lowest arrangement, and the barriers have no image lowering or band bending", "the k-mesh is shifted to leave out the zone's centre, so states at a band's very edge aren't sampled; a negative barrier means that the Fermi level lies in the band, and its size is rough", "VASP supplied the band edges' small steps from the k-mesh to the true extrema, and the spin–orbit shift"], "electron_barrier_eV": 4.32, "hole_barrier_eV": 0.98, "hse06_band_gap_eV": 5.3, "interface_energy_J_per_m2": 3.41, "interface_energy_with_no_reservoir_J_per_m2": 3.7, "values_are": "means over the cells", "cells_without_a_result": 0, "barrier_standard_error_eV": 0.07, "barrier_standard_error_is": "from the 0.14 eV by which such a contact's cells usually scatter", "chemical_potentials_against_the_elements_eV": {"C": 0.0, "Ti": -0.8, "Ga": -0.27}, "cells": [{"contact_face": "(112)", "contact_strains_percent": [0.4, -1.5], "area_angstrom2": 53.8, "formula": "C168Ga31Ti13", "electron_barrier_eV": 4.43, "hole_barrier_eV": 0.87, "interface_energy_J_per_m2": 3.48, "k_mesh": [6, 4, 1], "largest_force_eV_per_angstrom": 0.323, "relaxation_settled": true, "thickest_mixed_layer_angstrom": 0.0, "contact_atoms": 44, "contact_atoms_over_3.6_angstrom_from_the_semiconductors": 32, "structure_from_the_learned_potential": {"lattice_angstrom": [[5.035, 0.0, 0.0], [0.0, 10.682, 0.0], [1.864, 3.112, 30.944]], "species": ["Ga", "Ga", "Ti", "Ti", "Ga", "Ga", "Ga", "Ga", "Ti", "Ti", "Ti", "Ga", "Ga", "Ga", "C", "C", "C", "C", "C", "C", "C", "C", "C", "C", "C", "C", "C", "C", "C", "C", "C", "C", "C", "C", "C", "C", "C", "C", "C", "C", "C", "C", "C", "C", "C", "C", "C", "C", "C", "C", "C", "C", "C", "C", "C", "C", "C", "C", "C", "C", "C", "C", "C", "C", "C", "C", "C", "C", "C", "C", "C", "C", "C", "C", "C", "C", "C", "C", "C", "C", "C", "C", "C", "C", "C", "C", "C", "C", "C", "C", "C", "C", "C", "C", "C", "C", "C", "C", "C", "C", "C", "C", "C", "C", "C", "C", "C", "C", "C", "C", "C", "C", "C", "C", "C", "C", "C", "C", "C", "C", "C", "C", "C", "C", "C", "C", "C", "C", "C", "C", "C", "C", "C", "C", "C", "C", "C", "C", "C", "C", "C", "C", "C", "C", "C", "C", "C", "C", "C", "C", "C", "C", "C", "C", "C", "C", "C", "C", "C", "C", "C", "C", "C", "C", "C", "C", "C", "C", "C", "C", "C", "C", "C", "C", "C", "C", "C", "C", "C", "C", "C", "C", "Ga", "Ga", "Ga", "Ga", "Ti", "Ti", "Ga", "Ga", "Ga", "Ti", "Ga", "Ga", "Ga", "Ti", "Ga", "Ga", "Ga", "Ga", "Ga", "Ga", "Ti", "Ti", "Ga", "Ga", "Ga", "Ga", "Ga", "Ga", "Ti", "Ti"], "cartesian_positions_angstrom": [[2.444, 7.036, -12.2], [2.411, 9.656, -12.198], [4.822, 5.708, -12.194], [4.778, 0.315, -12.115], [4.472, 3.067, -11.89], [2.188, 1.6, -11.962], [2.204, 4.454, -11.948], [0.083, 8.324, -11.786], [1.335, 10.458, -9.93], [1.153, 3.072, -9.861], [1.326, 6.427, -9.846], [3.66, 2.179, -9.643], [3.902, 5.692, -9.728], [3.881, 9.478, -9.664], [1.262, 4.448, -8.206], [1.273, 7.958, -8.218], [3.798, 8.0, -8.2], [5.051, 7.136, -8.19], [2.543, 7.141, -8.186], [2.529, 3.595, -8.163], [1.263, 0.882, -8.171], [3.779, 4.441, -8.155], [5.025, 3.592, -8.14], [5.037, 0.038, -8.156], [2.538, 0.028, -8.144], [3.779, 0.888, -8.123], [1.275, 8.905, -6.974], [1.277, 5.35, -6.937], [2.538, 6.228, -6.933], [5.051, 9.77, -6.947], [1.262, 1.804, -6.945], [2.523, 2.674, -6.922], [3.79, 8.896, -6.94], [2.529, 9.772, -6.936], [5.043, 6.21, -6.944], [5.031, 2.669, -6.915], [3.78, 5.339, -6.918], [3.778, 1.789, -6.894], [1.265, 8.008, -5.682], [2.53, 7.131, -5.67], [1.263, 0.888, -5.677], [2.522, 3.566, -5.655], [2.516, 10.677, -5.667], [1.263, 4.445, -5.656], [0.015, 7.107, -5.677], [3.796, 8.01, -5.671], [0.014, 10.676, -5.677], [5.043, 3.559, -5.654], [3.783, 0.877, -5.653], [3.786, 4.451, -5.653], [2.516, 2.668, -4.397], [1.264, 8.9, -4.409], [1.258, 1.772, -4.406], [2.523, 6.24, -4.404], [1.265, 5.35, -4.404], [3.783, 8.897, -4.404], [5.042, 9.793, -4.412], [2.524, 9.79, -4.404], [3.779, 5.344, -4.398], [5.035, 2.666, -4.395], [5.038, 6.232, -4.4], [3.774, 1.773, -4.4], [0.0, 7.121, -3.147], [3.777, 4.451, -3.147], [0.0, 0.0, -3.147], [3.777, 8.011, -3.147], [0.0, 3.561, -3.147], [3.777, 0.89, -3.147], [2.518, 7.121, -3.147], [1.259, 4.451, -3.147], [2.518, 0.0, -3.147], [1.259, 8.011, -3.147], [2.518, 3.561, -3.147], [1.259, 0.89, -3.147], [1.259, 8.902, -1.888], [0.0, 6.231, -1.888], [1.259, 1.78, -1.888], [0.0, 9.792, -1.888], [1.259, 5.341, -1.888], [0.0, 2.67, -1.888], [3.777, 8.902, -1.888], [2.518, 6.231, -1.888], [3.777, 1.78, -1.888], [2.518, 9.792, -1.888], [3.777, 5.341, -1.888], [2.518, 2.67, -1.888], [2.518, 0.0, -0.629], [1.259, 8.011, -0.629], [2.518, 3.561, -0.629], [1.259, 0.89, -0.629], [2.518, 7.121, -0.629], [1.259, 4.451, -0.629], [0.0, 0.0, -0.629], [3.777, 8.011, -0.629], [0.0, 3.561, -0.629], [3.777, 0.89, -0.629], [0.0, 7.121, -0.629], [3.777, 4.451, -0.629], [3.777, 1.78, 0.629], [2.518, 9.792, 0.629], [3.777, 5.341, 0.629], [2.518, 2.67, 0.629], [3.777, 8.902, 0.629], [2.518, 6.231, 0.629], [1.259, 1.78, 0.629], [0.0, 9.792, 0.629], [1.259, 5.341, 0.629], [0.0, 2.67, 0.629], [1.259, 8.902, 0.629], [0.0, 6.231, 0.629], [0.0, 3.561, 1.888], [3.777, 0.89, 1.888], [0.0, 7.121, 1.888], [3.777, 4.451, 1.888], [0.0, 0.0, 1.888], [3.777, 8.011, 1.888], [2.518, 3.561, 1.888], [1.259, 0.89, 1.888], [2.518, 7.121, 1.888], [1.259, 4.451, 1.888], [2.518, 0.0, 1.888], [1.259, 8.011, 1.888], [1.259, 5.341, 3.147], [0.0, 2.67, 3.147], [1.259, 8.902, 3.147], [0.0, 6.231, 3.147], [1.259, 1.78, 3.147], [0.0, 9.792, 3.147], [3.777, 5.341, 3.147], [2.518, 2.67, 3.147], [3.777, 8.902, 3.147], [2.518, 6.231, 3.147], [3.777, 1.78, 3.147], [2.518, 9.792, 3.147], [3.778, 4.451, 4.401], [5.037, 3.554, 4.402], [3.776, 0.895, 4.395], [2.516, 7.124, 4.399], [5.029, 7.127, 4.411], [1.254, 4.453, 4.398], [2.514, 3.562, 4.398], [1.257, 8.015, 4.411], [5.031, 0.001, 4.405], [2.515, 0.008, 4.4], [1.253, 0.891, 4.406], [3.77, 8.018, 4.412], [3.779, 5.351, 5.655], [5.034, 2.665, 5.663], [3.773, 1.778, 5.653], [2.511, 6.231, 5.661], [2.513, 2.671, 5.658], [0.001, 6.235, 5.67], [1.254, 5.346, 5.658], [2.517, 9.801, 5.669], [3.774, 8.905, 5.676], [-0.009, 9.799, 5.673], [1.252, 8.919, 5.676], [1.257, 1.779, 5.671], [3.781, 4.453, 6.902], [0.0, 3.574, 6.908], [2.517, 3.581, 6.91], [1.253, 4.444, 6.914], [3.773, 0.883, 6.919], [3.773, 8.018, 6.945], [2.512, 7.134, 6.94], [5.027, 0.008, 6.941], [2.514, 10.688, 6.944], [0.001, 7.134, 6.948], [1.256, 8.017, 6.947], [1.256, 0.887, 6.957], [2.501, 6.166, 8.142], [3.782, 1.804, 8.132], [5.022, 2.67, 8.147], [2.54, 2.666, 8.142], [3.774, 5.373, 8.162], [0.01, 6.185, 8.173], [5.013, 9.784, 8.201], [1.255, 5.303, 8.214], [3.761, 8.924, 8.206], [2.515, 9.796, 8.208], [1.258, 1.812, 8.23], [1.258, 8.955, 8.23], [1.284, 7.378, 9.678], [3.857, 4.007, 9.631], [3.774, 7.447, 9.678], [3.628, 0.57, 9.746], [1.318, 3.336, 9.776], [1.166, 0.021, 9.817], [0.127, 1.997, 11.867], [2.392, 8.902, 11.842], [0.156, 4.769, 11.906], [2.562, 6.218, 12.021], [2.847, 3.489, 11.909], [-0.003, 7.334, 12.047], [4.983, 10.072, 12.103], [2.604, 0.807, 12.163], [1.437, 2.153, 14.272], [1.425, 7.472, 14.295], [1.444, 10.12, 14.322], [1.411, 4.788, 14.256], [4.043, 0.787, 14.354], [3.889, 6.112, 14.342], [3.908, 8.785, 14.194], [3.976, 3.45, 14.272], [2.809, 10.141, 16.54], [2.785, 4.804, 16.62], [2.801, 7.441, 16.608], [2.795, 2.116, 16.553], [0.242, 8.778, 16.523], [0.299, 3.454, 16.558], [0.255, 6.115, 16.633], [0.36, 0.776, 16.668]]}, "structure_relaxed_in_r2scan": {"lattice_angstrom": [[5.035, 0.0, 0.0], [0.0, 10.682, 0.0], [1.973, 3.111, 30.91]], "species": ["Ga", "Ga", "Ti", "Ti", "Ga", "Ga", "Ga", "Ga", "Ti", "Ti", "Ti", "Ga", "Ga", "Ga", "C", "C", "C", "C", "C", "C", "C", "C", "C", "C", "C", "C", "C", "C", "C", "C", "C", "C", "C", "C", "C", "C", "C", "C", "C", "C", "C", "C", "C", "C", "C", "C", "C", "C", "C", "C", "C", "C", "C", "C", "C", "C", "C", "C", "C", "C", "C", "C", "C", "C", "C", "C", "C", "C", "C", "C", "C", "C", "C", "C", "C", "C", "C", "C", "C", "C", "C", "C", "C", "C", "C", "C", "C", "C", "C", "C", "C", "C", "C", "C", "C", "C", "C", "C", "C", "C", "C", "C", "C", "C", "C", "C", "C", "C", "C", "C", "C", "C", "C", "C", "C", "C", "C", "C", "C", "C", "C", "C", "C", "C", "C", "C", "C", "C", "C", "C", "C", "C", "C", "C", "C", "C", "C", "C", "C", "C", "C", "C", "C", "C", "C", "C", "C", "C", "C", "C", "C", "C", "C", "C", "C", "C", "C", "C", "C", "C", "C", "C", "C", "C", "C", "C", "C", "C", "C", "C", "C", "C", "C", "C", "C", "C", "C", "C", "C", "C", "C", "C", "Ga", "Ga", "Ga", "Ga", "Ti", "Ti", "Ga", "Ga", "Ga", "Ti", "Ga", "Ga", "Ga", "Ti", "Ga", "Ga", "Ga", "Ga", "Ga", "Ga", "Ti", "Ti", "Ga", "Ga", "Ga", "Ga", "Ga", "Ga", "Ti", "Ti"], "cartesian_positions_angstrom": [[2.304, 6.991, -12.203], [2.306, 9.642, -12.17], [4.718, 5.706, -12.162], [4.669, 0.318, -12.068], [4.616, 3.052, -11.968], [2.13, 1.62, -11.96], [2.172, 4.383, -11.917], [-0.034, 8.32, -11.744], [1.277, 10.402, -9.886], [1.184, 2.976, -9.776], [1.276, 6.41, -9.8], [3.724, 2.044, -9.733], [3.848, 5.723, -9.677], [3.825, 9.44, -9.633], [1.252, 4.45, -8.236], [1.259, 7.968, -8.243], [3.782, 8.003, -8.186], [5.024, 7.136, -8.182], [2.545, 7.141, -8.188], [2.528, 3.589, -8.158], [1.25, 0.902, -8.19], [3.765, 4.434, -8.154], [5.005, 3.598, -8.144], [5.015, 0.041, -8.148], [2.53, 0.036, -8.143], [3.769, 0.893, -8.119], [1.259, 8.898, -6.969], [1.258, 5.352, -6.944], [2.523, 6.227, -6.938], [5.037, 9.782, -6.94], [1.255, 1.797, -6.933], [2.513, 2.675, -6.921], [3.781, 8.898, -6.931], [2.514, 9.776, -6.936], [5.028, 6.224, -6.939], [5.031, 2.676, -6.918], [3.773, 5.342, -6.916], [3.775, 1.793, -6.901], [1.259, 8.007, -5.686], [2.518, 7.123, -5.674], [1.255, 0.89, -5.669], [2.515, 3.568, -5.66], [2.514, 10.681, -5.666], [1.257, 4.456, -5.673], [0.002, 7.118, -5.673], [3.779, 8.011, -5.668], [0.001, 10.678, -5.669], [5.034, 3.568, -5.659], [3.776, 0.89, -5.655], [3.774, 4.459, -5.654], [2.512, 2.674, -4.41], [1.262, 8.902, -4.417], [1.256, 1.785, -4.408], [2.52, 6.237, -4.412], [1.263, 5.347, -4.409], [3.783, 8.902, -4.407], [5.04, 9.794, -4.411], [2.522, 9.79, -4.411], [3.778, 5.348, -4.403], [5.034, 2.675, -4.407], [5.04, 6.235, -4.41], [3.775, 1.785, -4.402], [0.0, 7.121, -3.147], [3.777, 4.451, -3.147], [0.0, 0.0, -3.147], [3.777, 8.011, -3.147], [0.0, 3.561, -3.147], [3.777, 0.89, -3.147], [2.518, 7.121, -3.147], [1.259, 4.451, -3.147], [2.518, 0.0, -3.147], [1.259, 8.011, -3.147], [2.518, 3.561, -3.147], [1.259, 0.89, -3.147], [1.259, 8.902, -1.888], [0.0, 6.231, -1.888], [1.259, 1.78, -1.888], [0.0, 9.792, -1.888], [1.259, 5.341, -1.888], [0.0, 2.67, -1.888], [3.777, 8.902, -1.888], [2.518, 6.231, -1.888], [3.777, 1.78, -1.888], [2.518, 9.792, -1.888], [3.777, 5.341, -1.888], [2.518, 2.67, -1.888], [2.518, 0.0, -0.629], [1.259, 8.011, -0.629], [2.518, 3.561, -0.629], [1.259, 0.89, -0.629], [2.518, 7.121, -0.629], [1.259, 4.451, -0.629], [0.0, 0.0, -0.629], [3.777, 8.011, -0.629], [0.0, 3.561, -0.629], [3.777, 0.89, -0.629], [0.0, 7.121, -0.629], [3.777, 4.451, -0.629], [3.777, 1.78, 0.629], [2.518, 9.792, 0.629], [3.777, 5.341, 0.629], [2.518, 2.67, 0.629], [3.777, 8.902, 0.629], [2.518, 6.231, 0.629], [1.259, 1.78, 0.629], [0.0, 9.792, 0.629], [1.259, 5.341, 0.629], [0.0, 2.67, 0.629], [1.259, 8.902, 0.629], [0.0, 6.231, 0.629], [0.0, 3.561, 1.888], [3.777, 0.89, 1.888], [0.0, 7.121, 1.888], [3.777, 4.451, 1.888], [0.0, 0.0, 1.888], [3.777, 8.011, 1.888], [2.518, 3.561, 1.888], [1.259, 0.89, 1.888], [2.518, 7.121, 1.888], [1.259, 4.451, 1.888], [2.518, 0.0, 1.888], [1.259, 8.011, 1.888], [1.259, 5.341, 3.147], [0.0, 2.67, 3.147], [1.259, 8.902, 3.147], [0.0, 6.231, 3.147], [1.259, 1.78, 3.147], [0.0, 9.792, 3.147], [3.777, 5.341, 3.147], [2.518, 2.67, 3.147], [3.777, 8.902, 3.147], [2.518, 6.231, 3.147], [3.777, 1.78, 3.147], [2.518, 9.792, 3.147], [3.775, 4.455, 4.408], [5.038, 3.566, 4.404], [3.779, 0.889, 4.408], [2.517, 7.127, 4.409], [5.034, 7.126, 4.408], [1.258, 4.456, 4.41], [2.515, 3.566, 4.403], [1.259, 8.016, 4.418], [5.036, 0.001, 4.404], [2.518, 0.003, 4.405], [1.258, 0.887, 4.412], [3.775, 8.018, 4.407], [3.774, 5.353, 5.672], [5.034, 2.673, 5.656], [3.778, 1.779, 5.655], [2.513, 6.239, 5.665], [2.519, 2.67, 5.654], [0.0, 6.24, 5.67], [1.256, 5.35, 5.675], [2.517, 9.791, 5.666], [3.777, 8.901, 5.674], [0.002, 9.791, 5.666], [1.258, 8.91, 5.684], [1.257, 1.78, 5.675], [3.78, 4.452, 6.915], [0.002, 3.566, 6.917], [2.522, 3.565, 6.912], [1.261, 4.444, 6.931], [3.779, 0.885, 6.909], [3.774, 8.006, 6.935], [2.512, 7.125, 6.946], [5.029, 0.0, 6.936], [2.522, 10.689, 6.933], [0.005, 7.12, 6.955], [1.255, 8.012, 6.946], [1.256, 0.882, 6.944], [2.512, 6.179, 8.162], [3.785, 1.801, 8.133], [5.013, 2.652, 8.14], [2.551, 2.644, 8.133], [3.783, 5.364, 8.167], [0.02, 6.184, 8.189], [5.003, 9.783, 8.19], [1.268, 5.292, 8.23], [3.77, 8.915, 8.195], [2.527, 9.786, 8.185], [1.258, 1.798, 8.227], [1.255, 8.954, 8.233], [1.312, 7.354, 9.682], [3.82, 4.088, 9.677], [3.8, 7.485, 9.664], [3.673, 0.556, 9.701], [1.294, 3.291, 9.718], [1.216, -0.077, 9.788], [0.16, 2.0, 11.897], [2.586, 8.874, 11.772], [0.159, 4.738, 11.899], [2.634, 6.182, 11.971], [2.73, 3.467, 11.947], [0.069, 7.337, 12.036], [5.122, 10.063, 12.127], [2.66, 0.778, 12.134], [1.472, 2.133, 14.274], [1.482, 7.454, 14.267], [1.501, 10.091, 14.32], [1.454, 4.758, 14.272], [4.076, 0.774, 14.346], [3.952, 6.1, 14.295], [3.953, 8.766, 14.202], [4.004, 3.433, 14.246], [2.83, 10.142, 16.545], [2.81, 4.791, 16.583], [2.849, 7.429, 16.6], [2.804, 2.112, 16.545], [0.282, 8.77, 16.505], [0.266, 3.456, 16.573], [0.284, 6.108, 16.603], [0.387, 0.775, 16.671]]}}, {"contact_face": "(001)", "contact_strains_percent": [0.4, -5.3], "area_angstrom2": 53.8, "formula": "C144Ga40Ti16", "electron_barrier_eV": 4.39, "hole_barrier_eV": 0.91, "interface_energy_J_per_m2": 3.32, "k_mesh": [4, 4, 1], "largest_force_eV_per_angstrom": 0.219, "relaxation_settled": true, "thickest_mixed_layer_angstrom": 0.0, "contact_atoms": 56, "contact_atoms_over_3.6_angstrom_from_the_semiconductors": 40, "structure_from_the_learned_potential": {"lattice_angstrom": [[0.0, 7.121, 0.0], [-7.553, 0.0, 0.0], [-1.928, 0.002, 30.896]], "species": ["Ga", "Ga", "Ga", "Ga", "Ga", "Ga", "Ga", "Ga", "Ti", "Ti", "Ti", "Ti", "Ga", "Ga", "Ga", "Ga", "C", "C", "C", "C", "C", "C", "C", "C", "C", "C", "C", "C", "C", "C", "C", "C", "C", "C", "C", "C", "C", "C", "C", "C", "C", "C", "C", "C", "C", "C", "C", "C", "C", "C", "C", "C", "C", "C", "C", "C", "C", "C", "C", "C", "C", "C", "C", "C", "C", "C", "C", "C", "C", "C", "C", "C", "C", "C", "C", "C", "C", "C", "C", "C", "C", "C", "C", "C", "C", "C", "C", "C", "C", "C", "C", "C", "C", "C", "C", "C", "C", "C", "C", "C", "C", "C", "C", "C", "C", "C", "C", "C", "C", "C", "C", "C", "C", "C", "C", "C", "C", "C", "C", "C", "C", "C", "C", "C", "C", "C", "C", "C", "C", "C", "C", "C", "C", "C", "C", "C", "C", "C", "C", "C", "C", "C", "C", "C", "C", "C", "C", "C", "C", "C", "C", "C", "C", "C", "C", "C", "C", "C", "C", "C", "Ga", "Ga", "Ga", "Ga", "Ti", "Ti", "Ti", "Ti", "Ga", "Ga", "Ga", "Ga", "Ga", "Ga", "Ga", "Ga", "Ti", "Ti", "Ti", "Ti", "Ga", "Ga", "Ga", "Ga", "Ga", "Ga", "Ga", "Ga", "Ga", "Ga", "Ga", "Ga", "Ti", "Ti", "Ti", "Ti", "Ga", "Ga", "Ga", "Ga"], "cartesian_positions_angstrom": [[-6.269, 0.469, -11.034], [-6.269, 4.03, -11.034], [-2.492, 0.43, -11.026], [-2.492, 3.99, -11.026], [-0.603, 2.231, -11.021], [-0.603, 5.791, -11.021], [-4.38, 2.228, -11.023], [-4.38, 5.789, -11.023], [-6.272, 2.316, -8.867], [-6.271, 5.876, -8.867], [-2.493, 2.139, -8.862], [-2.493, 5.7, -8.862], [-0.604, 0.45, -8.626], [-0.604, 4.011, -8.626], [-4.379, 0.444, -8.633], [-4.378, 4.004, -8.633], [-1.263, 1.816, -6.886], [-5.04, 2.642, -6.897], [-7.542, 2.643, -6.891], [-3.772, 1.809, -6.897], [-3.765, 5.366, -6.889], [-5.036, 6.198, -6.89], [-7.548, 6.198, -6.897], [-1.268, 5.372, -6.889], [-6.29, 1.834, -6.847], [-6.292, 5.396, -6.85], [-2.518, 6.184, -6.846], [-2.521, 2.618, -6.846], [-3.774, 0.88, -5.674], [-7.549, 3.576, -5.668], [-6.287, 0.885, -5.669], [-5.035, 0.013, -5.672], [-6.288, 4.447, -5.67], [-5.033, 3.571, -5.677], [-1.26, 4.438, -5.673], [-3.773, 4.434, -5.669], [0.011, 0.016, -5.68], [-1.256, 0.879, -5.667], [-2.516, 3.566, -5.662], [-2.515, 0.013, -5.666], [-1.261, 5.343, -4.412], [-3.773, 1.783, -4.405], [-5.035, 6.232, -4.41], [-3.776, 5.34, -4.412], [-7.544, 2.667, -4.409], [-6.294, 1.773, -4.407], [-7.552, 6.233, -4.411], [-1.255, 1.785, -4.403], [-5.04, 2.67, -4.411], [-2.522, 6.232, -4.407], [-2.515, 2.672, -4.397], [-6.294, 5.339, -4.398], [0.0, 0.0, -3.147], [-1.259, 4.451, -3.147], [0.0, 3.561, -3.147], [-1.259, 0.89, -3.147], [-5.036, 0.0, -3.147], [-6.294, 4.451, -3.147], [-5.036, 3.561, -3.147], [-6.294, 0.89, -3.147], [-2.518, 0.0, -3.147], [-3.777, 4.451, -3.147], [-2.518, 3.561, -3.147], [-3.777, 0.89, -3.147], [-6.294, 1.78, -1.888], [0.0, 6.231, -1.888], [-6.294, 5.341, -1.888], [0.0, 2.67, -1.888], [-3.777, 1.78, -1.888], [-5.036, 6.231, -1.888], [-3.777, 5.341, -1.888], [-5.036, 2.67, -1.888], [-1.259, 1.78, -1.888], [-2.518, 6.231, -1.888], [-1.259, 5.341, -1.888], [-2.518, 2.67, -1.888], [-5.036, 3.561, -0.629], [-6.294, 0.89, -0.629], [-5.036, 0.0, -0.629], [-6.294, 4.451, -0.629], [-2.518, 3.561, -0.629], [-3.777, 0.89, -0.629], [-2.518, 0.0, -0.629], [-3.777, 4.451, -0.629], [0.0, 3.561, -0.629], [-1.259, 0.89, -0.629], [0.0, 0.0, -0.629], [-1.259, 4.451, -0.629], [-3.777, 5.341, 0.629], [-5.036, 2.67, 0.629], [-3.777, 1.78, 0.629], [-5.036, 6.231, 0.629], [-1.259, 5.341, 0.629], [-2.518, 2.67, 0.629], [-1.259, 1.78, 0.629], [-2.518, 6.231, 0.629], [-6.294, 5.341, 0.629], [-7.553, 2.67, 0.629], [-6.294, 1.78, 0.629], [-7.553, 6.231, 0.629], [-2.518, 0.0, 1.888], [-3.777, 4.451, 1.888], [-2.518, 3.561, 1.888], [-3.777, 0.89, 1.888], [0.0, 0.0, 1.888], [-1.259, 4.451, 1.888], [0.0, 3.561, 1.888], [-1.259, 0.89, 1.888], [-5.036, 0.0, 1.888], [-6.294, 4.451, 1.888], [-5.036, 3.561, 1.888], [-6.294, 0.89, 1.888], [-1.259, 1.78, 3.147], [-2.518, 6.231, 3.147], [-1.259, 5.341, 3.147], [-2.518, 2.67, 3.147], [-6.294, 1.78, 3.147], [-7.553, 6.231, 3.147], [-6.294, 5.341, 3.147], [-7.553, 2.67, 3.147], [-3.777, 1.78, 3.147], [-5.036, 6.231, 3.147], [-3.777, 5.341, 3.147], [-5.036, 2.67, 3.147], [-6.295, 4.453, 4.404], [-6.299, 0.887, 4.404], [-2.52, 3.558, 4.404], [-3.772, 4.454, 4.404], [-0.001, 3.556, 4.41], [-5.037, -0.003, 4.412], [-5.033, 3.562, 4.408], [-1.262, 4.449, 4.403], [-7.562, -0.001, 4.408], [-1.262, 0.898, 4.414], [-2.516, 7.126, 4.403], [-3.777, 0.89, 4.411], [-6.297, 5.35, 5.674], [-2.516, 2.666, 5.671], [-0.001, 2.654, 5.677], [-3.774, 5.351, 5.673], [-6.294, 1.786, 5.672], [-5.035, 6.217, 5.679], [-2.518, 6.225, 5.665], [-1.263, 1.794, 5.678], [-3.772, 1.797, 5.673], [-1.266, 5.35, 5.672], [-5.037, 2.659, 5.674], [-0.005, 6.221, 5.676], [-6.29, 4.394, 6.854], [-6.298, 0.824, 6.849], [-2.513, 3.616, 6.854], [-2.525, 0.051, 6.849], [-5.041, 0.023, 6.901], [-7.544, 3.59, 6.894], [-3.774, 0.861, 6.891], [-1.272, 0.855, 6.891], [-3.763, 4.422, 6.897], [-7.554, 0.022, 6.902], [-1.262, 4.421, 6.897], [-5.034, 3.594, 6.894], [-0.64, 2.223, 8.622], [-4.419, 5.782, 8.628], [-0.64, 5.784, 8.627], [-4.419, 2.223, 8.625], [-6.302, 3.916, 8.87], [-6.304, 0.355, 8.87], [-2.527, 4.09, 8.876], [-2.53, 0.529, 8.872], [-0.64, 4.006, 11.031], [-0.641, 0.446, 11.03], [-4.417, 0.444, 11.033], [-4.417, 4.005, 11.034], [-6.305, 5.768, 11.042], [-6.305, 2.207, 11.042], [-2.528, 2.244, 11.046], [-2.528, 5.806, 11.047], [-0.638, 5.786, 13.247], [-4.415, 5.786, 13.249], [-0.638, 2.225, 13.247], [-4.415, 2.225, 13.249], [-6.302, 0.443, 13.235], [-2.526, 0.447, 13.239], [-6.302, 4.003, 13.235], [-2.526, 4.007, 13.239], [-0.64, 0.45, 15.445], [-4.417, 0.449, 15.447], [-0.64, 4.011, 15.444], [-4.417, 4.01, 15.447], [-6.306, 5.789, 15.461], [-2.53, 5.791, 15.462], [-6.306, 2.229, 15.461], [-2.53, 2.23, 15.462], [-2.529, 4.01, 17.656], [-6.305, 4.01, 17.656], [-2.529, 0.449, 17.656], [-6.305, 0.449, 17.656], [-0.64, 5.792, 17.676], [-4.416, 5.788, 17.682], [-0.64, 2.232, 17.676], [-4.416, 2.227, 17.682]]}, "structure_relaxed_in_r2scan": {"lattice_angstrom": [[0.0, 7.121, 0.0], [-7.553, 0.0, 0.0], [-1.834, -0.004, 30.869]], "species": ["Ga", "Ga", "Ga", "Ga", "Ga", "Ga", "Ga", "Ga", "Ti", "Ti", "Ti", "Ti", "Ga", "Ga", "Ga", "Ga", "C", "C", "C", "C", "C", "C", "C", "C", "C", "C", "C", "C", "C", "C", "C", "C", "C", "C", "C", "C", "C", "C", "C", "C", "C", "C", "C", "C", "C", "C", "C", "C", "C", "C", "C", "C", "C", "C", "C", "C", "C", "C", "C", "C", "C", "C", "C", "C", "C", "C", "C", "C", "C", "C", "C", "C", "C", "C", "C", "C", "C", "C", "C", "C", "C", "C", "C", "C", "C", "C", "C", "C", "C", "C", "C", "C", "C", "C", "C", "C", "C", "C", "C", "C", "C", "C", "C", "C", "C", "C", "C", "C", "C", "C", "C", "C", "C", "C", "C", "C", "C", "C", "C", "C", "C", "C", "C", "C", "C", "C", "C", "C", "C", "C", "C", "C", "C", "C", "C", "C", "C", "C", "C", "C", "C", "C", "C", "C", "C", "C", "C", "C", "C", "C", "C", "C", "C", "C", "C", "C", "C", "C", "C", "C", "Ga", "Ga", "Ga", "Ga", "Ti", "Ti", "Ti", "Ti", "Ga", "Ga", "Ga", "Ga", "Ga", "Ga", "Ga", "Ga", "Ti", "Ti", "Ti", "Ti", "Ga", "Ga", "Ga", "Ga", "Ga", "Ga", "Ga", "Ga", "Ga", "Ga", "Ga", "Ga", "Ti", "Ti", "Ti", "Ti", "Ga", "Ga", "Ga", "Ga"], "cartesian_positions_angstrom": [[-6.321, 0.465, -10.997], [-6.321, 4.026, -10.996], [-2.544, 0.434, -10.996], [-2.544, 3.994, -10.996], [-0.655, 2.228, -10.983], [-0.655, 5.789, -10.983], [-4.432, 2.231, -10.984], [-4.432, 5.791, -10.983], [-6.32, 2.339, -8.885], [-6.321, 5.901, -8.884], [-2.544, 2.119, -8.884], [-2.544, 5.679, -8.884], [-0.657, 0.442, -8.464], [-0.656, 4.002, -8.464], [-4.433, 0.456, -8.465], [-4.433, 4.017, -8.465], [-1.259, 1.802, -6.879], [-5.037, 2.657, -6.879], [-7.553, 2.653, -6.878], [-3.778, 1.806, -6.879], [-3.777, 5.365, -6.879], [-5.035, 6.217, -6.879], [-7.555, 6.213, -6.878], [-1.26, 5.362, -6.879], [-6.292, 1.841, -6.859], [-6.293, 5.404, -6.856], [-2.517, 6.178, -6.857], [-2.517, 2.616, -6.857], [-3.771, 0.883, -5.666], [-7.546, 3.579, -5.666], [-6.292, 0.889, -5.675], [-5.034, 0.022, -5.668], [-6.291, 4.45, -5.674], [-5.036, 3.582, -5.667], [-1.257, 4.437, -5.666], [-3.773, 4.442, -5.665], [0.005, 0.018, -5.666], [-1.258, 0.878, -5.667], [-2.516, 3.572, -5.676], [-2.516, 0.013, -5.676], [-1.264, 5.344, -4.405], [-3.776, 1.786, -4.405], [-5.039, 6.234, -4.41], [-3.776, 5.347, -4.402], [-7.552, 2.67, -4.407], [-6.293, 1.786, -4.4], [-7.554, 6.23, -4.408], [-1.26, 1.782, -4.407], [-5.036, 2.674, -4.409], [-2.519, 6.233, -4.404], [-2.517, 2.67, -4.406], [-6.295, 5.347, -4.402], [0.0, 0.0, -3.147], [-1.259, 4.451, -3.147], [0.0, 3.561, -3.147], [-1.259, 0.89, -3.147], [-5.036, 0.0, -3.147], [-6.294, 4.451, -3.147], [-5.036, 3.561, -3.147], [-6.294, 0.89, -3.147], [-2.518, 0.0, -3.147], [-3.777, 4.451, -3.147], [-2.518, 3.561, -3.147], [-3.777, 0.89, -3.147], [-6.294, 1.78, -1.888], [0.0, 6.231, -1.888], [-6.294, 5.341, -1.888], [0.0, 2.67, -1.888], [-3.777, 1.78, -1.888], [-5.036, 6.231, -1.888], [-3.777, 5.341, -1.888], [-5.036, 2.67, -1.888], [-1.259, 1.78, -1.888], [-2.518, 6.231, -1.888], [-1.259, 5.341, -1.888], [-2.518, 2.67, -1.888], [-5.036, 3.561, -0.629], [-6.294, 0.89, -0.629], [-5.036, 0.0, -0.629], [-6.294, 4.451, -0.629], [-2.518, 3.561, -0.629], [-3.777, 0.89, -0.629], [-2.518, 0.0, -0.629], [-3.777, 4.451, -0.629], [0.0, 3.561, -0.629], [-1.259, 0.89, -0.629], [0.0, 0.0, -0.629], [-1.259, 4.451, -0.629], [-3.777, 5.341, 0.629], [-5.036, 2.67, 0.629], [-3.777, 1.78, 0.629], [-5.036, 6.231, 0.629], [-1.259, 5.341, 0.629], [-2.518, 2.67, 0.629], [-1.259, 1.78, 0.629], [-2.518, 6.231, 0.629], [-6.294, 5.341, 0.629], [-7.553, 2.67, 0.629], [-6.294, 1.78, 0.629], [-7.553, 6.231, 0.629], [-2.518, 0.0, 1.888], [-3.777, 4.451, 1.888], [-2.518, 3.561, 1.888], [-3.777, 0.89, 1.888], [0.0, 0.0, 1.888], [-1.259, 4.451, 1.888], [0.0, 3.561, 1.888], [-1.259, 0.89, 1.888], [-5.036, 0.0, 1.888], [-6.294, 4.451, 1.888], [-5.036, 3.561, 1.888], [-6.294, 0.89, 1.888], [-1.259, 1.78, 3.147], [-2.518, 6.231, 3.147], [-1.259, 5.341, 3.147], [-2.518, 2.67, 3.147], [-6.294, 1.78, 3.147], [-7.553, 6.231, 3.147], [-6.294, 5.341, 3.147], [-7.553, 2.67, 3.147], [-3.777, 1.78, 3.147], [-5.036, 6.231, 3.147], [-3.777, 5.341, 3.147], [-5.036, 2.67, 3.147], [-6.292, 4.445, 4.403], [-6.296, 0.888, 4.405], [-2.513, 3.564, 4.403], [-3.771, 4.449, 4.407], [0.003, 3.56, 4.407], [-5.039, 0.003, 4.405], [-5.032, 3.562, 4.406], [-1.257, 4.45, 4.407], [-7.553, 0.002, 4.406], [-1.262, 0.889, 4.405], [-2.519, 7.122, 4.406], [-3.776, 0.889, 4.406], [-6.294, 5.347, 5.674], [-2.518, 2.663, 5.674], [0.004, 2.654, 5.668], [-3.775, 5.356, 5.666], [-6.293, 1.787, 5.677], [-5.038, 6.217, 5.665], [-2.517, 6.222, 5.678], [-1.261, 1.796, 5.666], [-3.772, 1.795, 5.667], [-1.258, 5.356, 5.667], [-5.036, 2.655, 5.666], [0.005, 6.217, 5.667], [-6.293, 4.391, 6.856], [-6.294, 0.832, 6.858], [-2.517, 3.618, 6.856], [-2.517, 0.062, 6.857], [-5.033, 0.02, 6.879], [-7.552, 3.579, 6.879], [-3.776, 0.873, 6.881], [-1.256, 0.873, 6.88], [-3.774, 4.431, 6.879], [-7.552, 0.02, 6.88], [-1.257, 4.43, 6.879], [-5.032, 3.58, 6.879], [-0.604, 2.219, 8.464], [-4.38, 5.792, 8.464], [-0.603, 5.779, 8.464], [-4.38, 2.232, 8.464], [-6.269, 3.895, 8.884], [-6.269, 0.335, 8.886], [-2.493, 4.116, 8.884], [-2.492, 0.556, 8.885], [-0.605, 4.005, 10.984], [-0.606, 0.444, 10.984], [-4.382, 0.446, 10.984], [-4.382, 4.007, 10.984], [-6.269, 5.77, 10.997], [-6.27, 2.21, 10.998], [-2.493, 2.241, 10.997], [-2.493, 5.801, 10.997], [-0.605, 5.785, 13.227], [-4.382, 5.786, 13.227], [-0.605, 2.224, 13.227], [-4.382, 2.226, 13.227], [-6.27, 0.447, 13.202], [-2.493, 0.443, 13.202], [-6.27, 4.007, 13.202], [-2.493, 4.004, 13.202], [-0.605, 0.445, 15.443], [-4.381, 0.444, 15.443], [-0.605, 4.006, 15.443], [-4.381, 4.005, 15.443], [-6.27, 5.785, 15.427], [-2.493, 5.786, 15.427], [-6.27, 2.224, 15.427], [-2.493, 2.226, 15.427], [-2.492, 4.005, 17.642], [-6.268, 4.006, 17.642], [-2.492, 0.444, 17.643], [-6.268, 0.446, 17.642], [-0.603, 5.784, 17.668], [-4.38, 5.788, 17.668], [-0.603, 2.223, 17.668], [-4.38, 2.227, 17.668]]}}, {"contact_face": "(101)", "contact_strains_percent": [2.4, -2.1], "area_angstrom2": 35.9, "formula": "C96Ga22Ti8", "electron_barrier_eV": 4.22, "hole_barrier_eV": 1.08, "interface_energy_J_per_m2": 3.54, "k_mesh": [6, 4, 1], "largest_force_eV_per_angstrom": 0.226, "relaxation_settled": true, "thickest_mixed_layer_angstrom": 0.0, "contact_atoms": 30, "contact_atoms_over_3.6_angstrom_from_the_semiconductors": 18, "structure_from_the_learned_potential": {"lattice_angstrom": [[-5.035, 0.0, 0.0], [-2.518, -7.121, 0.0], [1.777, 1.844, 28.609]], "species": ["Ga", "Ga", "Ga", "Ga", "Ti", "Ti", "Ga", "Ga", "C", "C", "C", "C", "C", "C", "C", "C", "C", "C", "C", "C", "C", "C", "C", "C", "C", "C", "C", "C", "C", "C", "C", "C", "C", "C", "C", "C", "C", "C", "C", "C", "C", "C", "C", "C", "C", "C", "C", "C", "C", "C", "C", "C", "C", "C", "C", "C", "C", "C", "C", "C", "C", "C", "C", "C", "C", "C", "C", "C", "C", "C", "C", "C", "C", "C", "C", "C", "C", "C", "C", "C", "C", "C", "C", "C", "C", "C", "C", "C", "C", "C", "C", "C", "C", "C", "C", "C", "C", "C", "C", "C", "C", "C", "C", "C", "Ga", "Ga", "Ti", "Ti", "Ga", "Ga", "Ga", "Ga", "Ga", "Ga", "Ti", "Ti", "Ga", "Ga", "Ga", "Ga", "Ga", "Ga", "Ti", "Ti", "Ga", "Ga"], "cartesian_positions_angstrom": [[-4.595, -2.529, -10.77], [-3.091, -6.092, -10.712], [-1.973, -1.57, -10.156], [-5.734, -5.194, -9.935], [-4.048, -0.601, -8.772], [-3.551, -3.912, -8.776], [-4.095, -6.738, -8.363], [-6.061, -3.151, -8.335], [-3.77, -1.742, -6.941], [-3.776, -5.288, -6.929], [-2.48, -4.489, -6.919], [-2.513, -0.918, -6.909], [-5.038, -4.475, -6.899], [-6.282, -5.346, -6.9], [-5.05, -0.914, -6.893], [-1.254, -1.776, -6.875], [-3.775, -2.683, -5.699], [-6.287, -6.245, -5.682], [-3.768, -6.232, -5.672], [-2.508, -3.551, -5.668], [-5.029, -7.114, -5.663], [-2.512, -7.111, -5.673], [-5.039, -3.548, -5.66], [-1.257, -2.669, -5.645], [-3.775, -1.775, -4.417], [-2.514, -4.453, -4.41], [-2.516, -0.891, -4.405], [-3.778, -5.332, -4.41], [-5.032, -0.882, -4.408], [-5.036, -4.445, -4.405], [-6.289, -5.34, -4.407], [-1.254, -1.775, -4.394], [-5.036, -3.561, -3.147], [-6.294, -6.231, -3.147], [-2.518, -3.561, -3.147], [-3.777, -6.231, -3.147], [-2.518, 0.0, -3.147], [-3.777, -2.67, -3.147], [0.0, 0.0, -3.147], [-1.259, -2.67, -3.147], [-3.777, -1.78, -1.888], [-5.036, -4.451, -1.888], [-1.259, -1.78, -1.888], [-2.518, -4.451, -1.888], [-3.777, -5.341, -1.888], [-2.518, -0.89, -1.888], [-6.294, -5.341, -1.888], [-5.036, -0.89, -1.888], [-2.518, 0.0, -0.629], [-3.777, -2.67, -0.629], [0.0, 0.0, -0.629], [-1.259, -2.67, -0.629], [-2.518, -3.561, -0.629], [-3.777, -6.231, -0.629], [-5.036, -3.561, -0.629], [-6.294, -6.231, -0.629], [-3.777, -5.341, 0.629], [-2.518, -0.89, 0.629], [-6.294, -5.341, 0.629], [-5.036, -0.89, 0.629], [-1.259, -1.78, 0.629], [-2.518, -4.451, 0.629], [-3.777, -1.78, 0.629], [-5.036, -4.451, 0.629], [-2.518, -3.561, 1.888], [-3.777, -6.231, 1.888], [-5.036, -3.561, 1.888], [-6.294, -6.231, 1.888], [0.0, 0.0, 1.888], [-1.259, -2.67, 1.888], [-2.518, 0.0, 1.888], [-3.777, -2.67, 1.888], [-1.259, -1.78, 3.147], [-2.518, -4.451, 3.147], [-3.777, -1.78, 3.147], [-5.036, -4.451, 3.147], [-6.294, -5.341, 3.147], [-5.036, -0.89, 3.147], [-3.777, -5.341, 3.147], [-2.518, -0.89, 3.147], [-3.774, -2.67, 4.394], [-6.288, -6.229, 4.405], [-5.035, -3.563, 4.408], [-2.511, -7.123, 4.406], [-5.029, -7.122, 4.412], [-3.77, -6.232, 4.411], [-2.514, -3.56, 4.411], [-1.257, -2.669, 4.422], [-3.776, -1.78, 5.648], [-5.033, -0.902, 5.663], [-2.522, -0.898, 5.674], [-5.026, -4.461, 5.672], [-2.503, -4.454, 5.672], [-3.765, -5.334, 5.677], [-6.286, -5.33, 5.687], [-1.258, -1.77, 5.706], [-3.774, -2.674, 6.878], [-6.284, -6.24, 6.897], [-5.014, -3.536, 6.891], [-2.496, -7.102, 6.906], [-2.507, -3.524, 6.918], [-5.048, -7.083, 6.923], [-3.755, -6.28, 6.931], [-1.251, -2.701, 6.952], [-4.011, -1.317, 8.354], [-3.403, -4.838, 8.37], [-1.473, -0.525, 8.78], [-5.979, -3.814, 8.794], [-6.824, -6.363, 9.927], [-3.049, -2.885, 10.164], [-4.427, -5.463, 10.722], [-5.456, -1.896, 10.782], [-1.716, -4.39, 11.75], [-2.986, -0.768, 11.742], [-4.199, -3.373, 12.581], [-2.968, -6.911, 12.541], [-1.641, -2.317, 13.417], [-5.42, -5.906, 13.465], [-2.872, -4.856, 14.307], [-4.128, -1.296, 14.309], [-5.374, -3.813, 15.147], [-1.602, -0.278, 15.202], [-2.79, -2.81, 16.081], [-6.599, -6.344, 16.036], [-5.296, -1.829, 16.871], [-4.042, -5.328, 16.87]]}, "structure_relaxed_in_r2scan": {"lattice_angstrom": [[-5.035, 0.0, 0.0], [-2.518, -7.121, 0.0], [1.596, 1.991, 28.547]], "species": ["Ga", "Ga", "Ga", "Ga", "Ti", "Ti", "Ga", "Ga", "C", "C", "C", "C", "C", "C", "C", "C", "C", "C", "C", "C", "C", "C", "C", "C", "C", "C", "C", "C", "C", "C", "C", "C", "C", "C", "C", "C", "C", "C", "C", "C", "C", "C", "C", "C", "C", "C", "C", "C", "C", "C", "C", "C", "C", "C", "C", "C", "C", "C", "C", "C", "C", "C", "C", "C", "C", "C", "C", "C", "C", "C", "C", "C", "C", "C", "C", "C", "C", "C", "C", "C", "C", "C", "C", "C", "C", "C", "C", "C", "C", "C", "C", "C", "C", "C", "C", "C", "C", "C", "C", "C", "C", "C", "C", "C", "Ga", "Ga", "Ti", "Ti", "Ga", "Ga", "Ga", "Ga", "Ga", "Ga", "Ti", "Ti", "Ga", "Ga", "Ga", "Ga", "Ga", "Ga", "Ti", "Ti", "Ga", "Ga"], "cartesian_positions_angstrom": [[-4.488, -2.64, -10.717], [-3.064, -6.238, -10.73], [-1.903, -1.642, -10.104], [-5.676, -5.273, -9.938], [-4.068, -0.645, -8.842], [-3.344, -4.162, -8.862], [-4.103, -6.774, -8.361], [-5.874, -3.13, -8.326], [-3.78, -1.726, -6.928], [-3.784, -5.293, -6.909], [-2.503, -4.497, -6.907], [-2.511, -0.937, -6.91], [-5.051, -4.48, -6.904], [-6.3, -5.313, -6.848], [-5.046, -0.916, -6.885], [-1.245, -1.786, -6.862], [-3.771, -2.684, -5.705], [-6.286, -6.253, -5.675], [-3.774, -6.242, -5.673], [-2.513, -3.555, -5.677], [-5.029, -7.122, -5.673], [-2.513, -7.11, -5.675], [-5.03, -3.555, -5.662], [-1.256, -2.681, -5.641], [-3.777, -1.779, -4.418], [-2.519, -4.451, -4.409], [-2.517, -0.895, -4.407], [-3.774, -5.343, -4.413], [-5.036, -0.89, -4.408], [-5.029, -4.454, -4.404], [-6.292, -5.338, -4.402], [-1.259, -1.782, -4.395], [-5.036, -3.561, -3.147], [-6.294, -6.231, -3.147], [-2.518, -3.561, -3.147], [-3.777, -6.231, -3.147], [-2.518, 0.0, -3.147], [-3.777, -2.67, -3.147], [0.0, 0.0, -3.147], [-1.259, -2.67, -3.147], [-3.777, -1.78, -1.888], [-5.036, -4.451, -1.888], [-1.259, -1.78, -1.888], [-2.518, -4.451, -1.888], [-3.777, -5.341, -1.888], [-2.518, -0.89, -1.888], [-6.294, -5.341, -1.888], [-5.036, -0.89, -1.888], [-2.518, 0.0, -0.629], [-3.777, -2.67, -0.629], [0.0, 0.0, -0.629], [-1.259, -2.67, -0.629], [-2.518, -3.561, -0.629], [-3.777, -6.231, -0.629], [-5.036, -3.561, -0.629], [-6.294, -6.231, -0.629], [-3.777, -5.341, 0.629], [-2.518, -0.89, 0.629], [-6.294, -5.341, 0.629], [-5.036, -0.89, 0.629], [-1.259, -1.78, 0.629], [-2.518, -4.451, 0.629], [-3.777, -1.78, 0.629], [-5.036, -4.451, 0.629], [-2.518, -3.561, 1.888], [-3.777, -6.231, 1.888], [-5.036, -3.561, 1.888], [-6.294, -6.231, 1.888], [0.0, 0.0, 1.888], [-1.259, -2.67, 1.888], [-2.518, 0.0, 1.888], [-3.777, -2.67, 1.888], [-1.259, -1.78, 3.147], [-2.518, -4.451, 3.147], [-3.777, -1.78, 3.147], [-5.036, -4.451, 3.147], [-6.294, -5.341, 3.147], [-5.036, -0.89, 3.147], [-3.777, -5.341, 3.147], [-2.518, -0.89, 3.147], [-3.779, -2.665, 4.398], [-6.298, -6.231, 4.404], [-5.038, -3.558, 4.405], [-2.524, -7.115, 4.403], [-5.037, -7.118, 4.407], [-3.781, -6.229, 4.412], [-2.521, -3.552, 4.404], [-1.261, -2.667, 4.422], [-3.774, -1.773, 5.648], [-5.033, -0.896, 5.659], [-2.519, -0.894, 5.673], [-5.032, -4.459, 5.673], [-2.517, -4.447, 5.671], [-3.772, -5.332, 5.674], [-6.295, -5.319, 5.678], [-1.258, -1.766, 5.711], [-3.788, -2.673, 6.866], [-6.289, -6.259, 6.853], [-5.024, -3.54, 6.889], [-2.5, -7.098, 6.905], [-2.522, -3.521, 6.912], [-5.05, -7.079, 6.908], [-3.767, -6.285, 6.911], [-1.255, -2.728, 6.934], [-4.166, -1.324, 8.327], [-3.446, -4.811, 8.364], [-1.658, -0.33, 8.851], [-6.0, -3.824, 8.837], [-6.9, -6.315, 9.939], [-3.114, -2.825, 10.108], [-4.478, -5.36, 10.726], [-5.56, -1.836, 10.72], [-1.797, -4.327, 11.734], [-3.057, -0.699, 11.708], [-4.293, -3.291, 12.547], [-3.06, -6.865, 12.497], [-1.739, -2.263, 13.393], [-5.514, -5.846, 13.442], [-2.967, -4.802, 14.274], [-4.228, -1.24, 14.274], [-5.457, -3.753, 15.108], [-1.677, -0.217, 15.154], [-2.877, -2.734, 16.049], [-6.677, -6.312, 16.002], [-5.397, -1.78, 16.843], [-4.14, -5.274, 16.814]]}}, {"contact_face": "(001)", "contact_strains_percent": [0.4, -5.3], "area_angstrom2": 53.8, "formula": "C168Ga38Ti16", "electron_barrier_eV": 4.25, "hole_barrier_eV": 1.05, "interface_energy_J_per_m2": 3.29, "k_mesh": [6, 4, 1], "largest_force_eV_per_angstrom": 0.265, "relaxation_settled": true, "thickest_mixed_layer_angstrom": 0.0, "contact_atoms": 54, "contact_atoms_over_3.6_angstrom_from_the_semiconductors": 40, "structure_from_the_learned_potential": {"lattice_angstrom": [[5.035, 0.0, 0.0], [0.0, 10.682, 0.0], [2.693, -0.351, 32.909]], "species": ["Ga", "Ga", "Ga", "Ga", "Ga", "Ga", "Ga", "Ga", "Ti", "Ti", "Ti", "Ga", "Ti", "Ga", "Ga", "C", "C", "C", "C", "C", "C", "C", "C", "C", "C", "C", "C", "C", "C", "C", "C", "C", "C", "C", "C", "C", "C", "C", "C", "C", "C", "C", "C", "C", "C", "C", "C", "C", "C", "C", "C", "C", "C", "C", "C", "C", "C", "C", "C", "C", "C", "C", "C", "C", "C", "C", "C", "C", "C", "C", "C", "C", "C", "C", "C", "C", "C", "C", "C", "C", "C", "C", "C", "C", "C", "C", "C", "C", "C", "C", "C", "C", "C", "C", "C", "C", "C", "C", "C", "C", "C", "C", "C", "C", "C", "C", "C", "C", "C", "C", "C", "C", "C", "C", "C", "C", "C", "C", "C", "C", "C", "C", "C", "C", "C", "C", "C", "C", "C", "C", "C", "C", "C", "C", "C", "C", "C", "C", "C", "C", "C", "C", "C", "C", "C", "C", "C", "C", "C", "C", "C", "C", "C", "C", "C", "C", "C", "C", "C", "C", "C", "C", "C", "C", "C", "C", "C", "C", "C", "C", "C", "C", "C", "C", "C", "C", "C", "C", "C", "C", "C", "C", "C", "Ga", "Ga", "Ti", "Ga", "Ti", "Ti", "Ti", "Ga", "Ga", "Ga", "Ga", "Ga", "Ga", "Ga", "Ga", "Ti", "Ti", "Ti", "Ti", "Ga", "Ga", "Ga", "Ga", "Ga", "Ga", "Ga", "Ga", "Ga", "Ga", "Ga", "Ga", "Ti", "Ti", "Ti", "Ti", "Ga", "Ga", "Ga", "Ga"], "cartesian_positions_angstrom": [[3.199, 5.254, -12.177], [0.8, 7.88, -12.197], [0.898, 2.424, -12.092], [0.69, 5.222, -12.096], [3.489, 10.503, -12.06], [3.406, 2.511, -12.052], [3.317, 7.845, -12.019], [0.945, 10.488, -11.996], [2.029, 3.947, -10.102], [2.359, 1.164, -9.938], [1.551, 6.636, -9.933], [2.353, 9.245, -9.864], [4.869, 8.952, -9.817], [4.122, 5.748, -9.777], [4.856, 2.151, -9.676], [3.773, 4.398, -8.205], [0.016, 3.584, -8.2], [5.022, 10.624, -8.184], [1.27, 4.438, -8.174], [0.002, 7.185, -8.176], [3.778, 0.832, -8.165], [1.252, 7.998, -8.146], [1.225, 0.832, -8.146], [2.52, 3.558, -8.143], [2.531, 7.155, -8.139], [3.767, 8.032, -8.146], [2.503, 0.038, -8.13], [5.034, 6.221, -6.947], [1.266, 5.353, -6.946], [3.775, 5.347, -6.944], [2.517, 2.635, -6.937], [0.003, 2.658, -6.932], [3.783, 1.771, -6.928], [2.523, 6.228, -6.927], [1.247, 1.775, -6.926], [2.513, 9.784, -6.925], [1.253, 8.916, -6.914], [5.022, 9.78, -6.901], [3.773, 8.906, -6.899], [2.514, 3.546, -5.679], [5.037, 3.567, -5.679], [1.265, 4.451, -5.673], [3.768, 4.442, -5.68], [5.032, 7.114, -5.669], [3.78, 0.881, -5.658], [2.513, 0.001, -5.66], [1.258, 8.001, -5.666], [1.255, 0.894, -5.654], [2.519, 7.113, -5.656], [5.04, 10.677, -5.652], [3.774, 8.006, -5.652], [2.52, 2.673, -4.407], [1.259, 5.338, -4.409], [3.776, 5.335, -4.415], [5.033, 2.675, -4.411], [2.518, 6.226, -4.404], [5.034, 6.225, -4.408], [2.516, 9.787, -4.403], [1.259, 8.893, -4.41], [3.776, 1.78, -4.408], [1.258, 1.787, -4.402], [3.778, 8.9, -4.4], [0.003, 9.787, -4.398], [0.0, 7.121, -3.147], [3.777, 4.451, -3.147], [0.0, 0.0, -3.147], [3.777, 8.011, -3.147], [0.0, 3.561, -3.147], [3.777, 0.89, -3.147], [2.518, 7.121, -3.147], [1.259, 4.451, -3.147], [2.518, 0.0, -3.147], [1.259, 8.011, -3.147], [2.518, 3.561, -3.147], [1.259, 0.89, -3.147], [1.259, 8.902, -1.888], [0.0, 6.231, -1.888], [1.259, 1.78, -1.888], [0.0, 9.792, -1.888], [1.259, 5.341, -1.888], [0.0, 2.67, -1.888], [3.777, 8.902, -1.888], [2.518, 6.231, -1.888], [3.777, 1.78, -1.888], [2.518, 9.792, -1.888], [3.777, 5.341, -1.888], [2.518, 2.67, -1.888], [2.518, 0.0, -0.629], [1.259, 8.011, -0.629], [2.518, 3.561, -0.629], [1.259, 0.89, -0.629], [2.518, 7.121, -0.629], [1.259, 4.451, -0.629], [0.0, 0.0, -0.629], [3.777, 8.011, -0.629], [0.0, 3.561, -0.629], [3.777, 0.89, -0.629], [0.0, 7.121, -0.629], [3.777, 4.451, -0.629], [3.777, 1.78, 0.629], [2.518, 9.792, 0.629], [3.777, 5.341, 0.629], [2.518, 2.67, 0.629], [3.777, 8.902, 0.629], [2.518, 6.231, 0.629], [1.259, 1.78, 0.629], [0.0, 9.792, 0.629], [1.259, 5.341, 0.629], [0.0, 2.67, 0.629], [1.259, 8.902, 0.629], [0.0, 6.231, 0.629], [0.0, 3.561, 1.888], [3.777, 0.89, 1.888], [0.0, 7.121, 1.888], [3.777, 4.451, 1.888], [0.0, 0.0, 1.888], [3.777, 8.011, 1.888], [2.518, 3.561, 1.888], [1.259, 0.89, 1.888], [2.518, 7.121, 1.888], [1.259, 4.451, 1.888], [2.518, 0.0, 1.888], [1.259, 8.011, 1.888], [1.259, 5.341, 3.147], [0.0, 2.67, 3.147], [1.259, 8.902, 3.147], [0.0, 6.231, 3.147], [1.259, 1.78, 3.147], [0.0, 9.792, 3.147], [3.777, 5.341, 3.147], [2.518, 2.67, 3.147], [3.777, 8.902, 3.147], [2.518, 6.231, 3.147], [3.777, 1.78, 3.147], [2.518, 9.792, 3.147], [0.004, -0.008, 4.408], [1.256, 0.892, 4.399], [2.52, 7.117, 4.404], [3.781, 0.884, 4.403], [2.516, -0.001, 4.409], [3.775, 4.458, 4.415], [2.52, 3.568, 4.397], [3.776, 8.009, 4.405], [5.038, 7.126, 4.408], [1.264, 8.013, 4.412], [5.035, 3.567, 4.408], [1.261, 4.455, 4.41], [1.264, 1.781, 5.651], [5.029, 9.781, 5.657], [3.774, 1.778, 5.661], [2.525, 9.79, 5.675], [2.518, 6.23, 5.66], [3.776, 8.891, 5.667], [2.521, 2.676, 5.65], [1.259, 8.904, 5.672], [5.032, 2.665, 5.656], [1.256, 5.341, 5.674], [3.78, 5.34, 5.686], [5.035, 6.233, 5.675], [1.252, 0.887, 6.906], [5.032, 10.685, 6.903], [2.51, 3.564, 6.926], [2.517, 0.022, 6.931], [2.52, 7.136, 6.91], [3.787, 0.886, 6.925], [0.0, 3.562, 6.919], [3.773, 8.001, 6.935], [1.259, 8.005, 6.938], [5.032, 7.123, 6.943], [1.258, 4.442, 6.943], [3.77, 4.43, 6.952], [2.519, 2.612, 8.151], [3.776, 1.811, 8.171], [2.52, 6.213, 8.083], [0.026, 2.654, 8.154], [1.257, 1.756, 8.137], [3.768, 8.944, 8.16], [3.763, 5.334, 8.231], [-0.009, 9.783, 8.133], [5.022, 6.192, 8.208], [1.266, 5.392, 8.168], [2.507, 9.804, 8.188], [1.248, 8.947, 8.156], [4.934, 7.64, 9.686], [1.322, 3.719, 9.714], [2.414, 1.008, 9.861], [4.924, 0.308, 9.774], [3.848, 3.369, 9.854], [2.428, 8.788, 10.033], [2.477, 5.905, 10.03], [1.11, 10.229, 12.031], [0.908, 4.845, 12.08], [0.864, 2.158, 11.931], [1.105, 7.427, 12.06], [3.385, 2.136, 12.194], [3.601, 10.21, 12.028], [3.447, 4.743, 12.227], [3.597, 7.398, 12.09], [4.785, 6.19, 14.229], [2.212, 3.48, 14.322], [4.783, 0.793, 14.217], [2.299, 8.832, 14.2], [4.746, 3.479, 14.278], [2.261, 0.822, 14.299], [4.815, 8.834, 14.227], [2.264, 6.15, 14.325], [3.509, 4.821, 16.462], [1.001, 2.143, 16.465], [3.527, 10.167, 16.44], [1.0, 7.506, 16.446], [0.987, 4.817, 16.464], [3.523, 2.153, 16.481], [1.008, 10.161, 16.448], [3.518, 7.513, 16.428], [4.797, 8.843, 18.621], [2.197, 6.143, 18.66], [4.752, 3.481, 18.656], [2.311, 0.828, 18.7], [4.721, 6.176, 18.596], [2.236, 3.485, 18.647], [4.826, 0.802, 18.664], [2.273, 8.832, 18.648]]}, "structure_relaxed_in_r2scan": {"lattice_angstrom": [[5.035, 0.0, 0.0], [0.0, 10.682, 0.0], [2.643, -0.417, 32.895]], "species": ["Ga", "Ga", "Ga", "Ga", "Ga", "Ga", "Ga", "Ga", "Ti", "Ti", "Ti", "Ga", "Ti", "Ga", "Ga", "C", "C", "C", "C", "C", "C", "C", "C", "C", "C", "C", "C", "C", "C", "C", "C", "C", "C", "C", "C", "C", "C", "C", "C", "C", "C", "C", "C", "C", "C", "C", "C", "C", "C", "C", "C", "C", "C", "C", "C", "C", "C", "C", "C", "C", "C", "C", "C", "C", "C", "C", "C", "C", "C", "C", "C", "C", "C", "C", "C", "C", "C", "C", "C", "C", "C", "C", "C", "C", "C", "C", "C", "C", "C", "C", "C", "C", "C", "C", "C", "C", "C", "C", "C", "C", "C", "C", "C", "C", "C", "C", "C", "C", "C", "C", "C", "C", "C", "C", "C", "C", "C", "C", "C", "C", "C", "C", "C", "C", "C", "C", "C", "C", "C", "C", "C", "C", "C", "C", "C", "C", "C", "C", "C", "C", "C", "C", "C", "C", "C", "C", "C", "C", "C", "C", "C", "C", "C", "C", "C", "C", "C", "C", "C", "C", "C", "C", "C", "C", "C", "C", "C", "C", "C", "C", "C", "C", "C", "C", "C", "C", "C", "C", "C", "C", "C", "C", "C", "Ga", "Ga", "Ti", "Ga", "Ti", "Ti", "Ti", "Ga", "Ga", "Ga", "Ga", "Ga", "Ga", "Ga", "Ga", "Ti", "Ti", "Ti", "Ti", "Ga", "Ga", "Ga", "Ga", "Ga", "Ga", "Ga", "Ga", "Ga", "Ga", "Ga", "Ga", "Ti", "Ti", "Ti", "Ti", "Ga", "Ga", "Ga", "Ga"], "cartesian_positions_angstrom": [[3.216, 5.329, -12.151], [0.768, 7.906, -12.175], [0.921, 2.434, -12.05], [0.678, 5.243, -12.087], [3.482, 10.524, -12.039], [3.452, 2.549, -12.026], [3.285, 7.918, -12.037], [0.944, 10.498, -11.972], [2.068, 4.009, -10.125], [2.38, 1.216, -9.908], [1.586, 6.692, -9.95], [2.313, 9.326, -9.785], [4.816, 8.964, -9.847], [4.124, 5.768, -9.72], [4.882, 2.179, -9.649], [3.776, 4.383, -8.202], [0.014, 3.578, -8.187], [5.017, 10.615, -8.176], [1.268, 4.433, -8.18], [-0.001, 7.18, -8.182], [3.791, 0.832, -8.161], [1.265, 7.993, -8.148], [1.21, 0.821, -8.141], [2.518, 3.543, -8.156], [2.55, 7.162, -8.136], [3.777, 8.035, -8.127], [2.501, 0.04, -8.144], [5.033, 6.209, -6.951], [1.266, 5.345, -6.961], [3.771, 5.333, -6.953], [2.511, 2.64, -6.946], [0.002, 2.665, -6.927], [3.779, 1.775, -6.94], [2.521, 6.222, -6.936], [1.245, 1.77, -6.932], [2.518, 9.785, -6.916], [1.258, 8.916, -6.918], [5.034, 9.785, -6.9], [3.786, 8.916, -6.899], [2.515, 3.553, -5.679], [5.037, 3.556, -5.668], [1.258, 4.449, -5.677], [3.777, 4.441, -5.677], [5.033, 7.115, -5.678], [3.779, 0.892, -5.661], [2.518, 0.005, -5.659], [1.26, 8.001, -5.665], [1.254, 0.884, -5.661], [2.519, 7.111, -5.662], [5.032, 10.679, -5.65], [3.774, 8.005, -5.656], [2.514, 2.673, -4.409], [1.26, 5.337, -4.413], [3.775, 5.338, -4.413], [5.038, 2.667, -4.402], [2.517, 6.227, -4.404], [5.036, 6.226, -4.412], [2.516, 9.788, -4.402], [1.257, 8.898, -4.405], [3.774, 1.785, -4.406], [1.261, 1.777, -4.409], [3.775, 8.897, -4.403], [-0.002, 9.788, -4.397], [0.0, 7.121, -3.147], [3.777, 4.451, -3.147], [0.0, 0.0, -3.147], [3.777, 8.011, -3.147], [0.0, 3.561, -3.147], [3.777, 0.89, -3.147], [2.518, 7.121, -3.147], [1.259, 4.451, -3.147], [2.518, 0.0, -3.147], [1.259, 8.011, -3.147], [2.518, 3.561, -3.147], [1.259, 0.89, -3.147], [1.259, 8.902, -1.888], [0.0, 6.231, -1.888], [1.259, 1.78, -1.888], [0.0, 9.792, -1.888], [1.259, 5.341, -1.888], [0.0, 2.67, -1.888], [3.777, 8.902, -1.888], [2.518, 6.231, -1.888], [3.777, 1.78, -1.888], [2.518, 9.792, -1.888], [3.777, 5.341, -1.888], [2.518, 2.67, -1.888], [2.518, 0.0, -0.629], [1.259, 8.011, -0.629], [2.518, 3.561, -0.629], [1.259, 0.89, -0.629], [2.518, 7.121, -0.629], [1.259, 4.451, -0.629], [0.0, 0.0, -0.629], [3.777, 8.011, -0.629], [0.0, 3.561, -0.629], [3.777, 0.89, -0.629], [0.0, 7.121, -0.629], [3.777, 4.451, -0.629], [3.777, 1.78, 0.629], [2.518, 9.792, 0.629], [3.777, 5.341, 0.629], [2.518, 2.67, 0.629], [3.777, 8.902, 0.629], [2.518, 6.231, 0.629], [1.259, 1.78, 0.629], [0.0, 9.792, 0.629], [1.259, 5.341, 0.629], [0.0, 2.67, 0.629], [1.259, 8.902, 0.629], [0.0, 6.231, 0.629], [0.0, 3.561, 1.888], [3.777, 0.89, 1.888], [0.0, 7.121, 1.888], [3.777, 4.451, 1.888], [0.0, 0.0, 1.888], [3.777, 8.011, 1.888], [2.518, 3.561, 1.888], [1.259, 0.89, 1.888], [2.518, 7.121, 1.888], [1.259, 4.451, 1.888], [2.518, 0.0, 1.888], [1.259, 8.011, 1.888], [1.259, 5.341, 3.147], [0.0, 2.67, 3.147], [1.259, 8.902, 3.147], [0.0, 6.231, 3.147], [1.259, 1.78, 3.147], [0.0, 9.792, 3.147], [3.777, 5.341, 3.147], [2.518, 2.67, 3.147], [3.777, 8.902, 3.147], [2.518, 6.231, 3.147], [3.777, 1.78, 3.147], [2.518, 9.792, 3.147], [-0.004, -0.0, 4.4], [1.258, 0.888, 4.399], [2.518, 7.122, 4.403], [3.775, 0.891, 4.405], [2.518, 0.002, 4.405], [3.774, 4.45, 4.412], [2.515, 3.562, 4.409], [3.777, 8.012, 4.41], [5.032, 7.119, 4.41], [1.256, 8.007, 4.406], [5.034, 3.562, 4.407], [1.258, 4.454, 4.411], [1.256, 1.775, 5.653], [5.034, 9.79, 5.65], [3.774, 1.784, 5.667], [2.514, 9.788, 5.668], [2.515, 6.238, 5.662], [3.774, 8.905, 5.667], [2.513, 2.666, 5.669], [1.254, 8.898, 5.667], [5.034, 2.671, 5.663], [1.258, 5.347, 5.672], [3.77, 5.342, 5.679], [5.03, 6.227, 5.675], [1.256, 0.87, 6.903], [5.03, 10.68, 6.899], [2.517, 3.57, 6.935], [2.517, 0.007, 6.93], [2.52, 7.146, 6.925], [3.782, 0.877, 6.926], [0.002, 3.567, 6.927], [3.773, 8.013, 6.94], [1.253, 8.01, 6.945], [5.03, 7.122, 6.939], [1.262, 4.447, 6.941], [3.775, 4.441, 6.963], [2.527, 2.594, 8.157], [3.793, 1.801, 8.176], [2.524, 6.228, 8.092], [0.034, 2.648, 8.146], [1.257, 1.748, 8.124], [3.776, 8.954, 8.159], [3.77, 5.346, 8.228], [-0.015, 9.8, 8.13], [5.034, 6.196, 8.196], [1.274, 5.39, 8.163], [2.502, 9.803, 8.199], [1.234, 8.959, 8.165], [4.967, 7.61, 9.662], [1.342, 3.749, 9.644], [2.345, 1.002, 9.877], [4.879, 0.293, 9.744], [3.9, 3.362, 9.894], [2.455, 8.738, 10.001], [2.455, 5.887, 10.051], [1.056, 10.242, 11.991], [0.879, 4.819, 12.073], [0.827, 2.163, 11.962], [1.058, 7.426, 12.044], [3.343, 2.13, 12.182], [3.565, 10.226, 12.032], [3.41, 4.722, 12.2], [3.579, 7.378, 12.086], [4.731, 6.158, 14.248], [2.156, 3.462, 14.322], [4.722, 0.782, 14.226], [2.253, 8.803, 14.167], [4.684, 3.46, 14.269], [2.199, 0.799, 14.237], [4.77, 8.817, 14.187], [2.212, 6.125, 14.284], [3.442, 4.799, 16.474], [0.939, 2.109, 16.477], [3.484, 10.142, 16.434], [0.943, 7.475, 16.435], [0.922, 4.805, 16.468], [3.46, 2.112, 16.467], [0.963, 10.141, 16.447], [3.464, 7.478, 16.438], [4.746, 8.818, 18.611], [2.153, 6.112, 18.65], [4.693, 3.459, 18.692], [2.265, 0.797, 18.7], [4.673, 6.155, 18.623], [2.18, 3.452, 18.632], [4.778, 0.778, 18.689], [2.224, 8.804, 18.635]]}}], "notes_on_the_results": {"notes": ["the search could add or remove atoms at the chemical potentials given, as if from a reservoir, and the interface energy includes what that gained; had the two crystals been their only source, with pure elements left over, the same cells would give 3.70 J/m², or less if those elements reacted in turn"]}, "run_times": ["structure search with the learned potential PET-MAD, 4 runs (126 to 222 atoms): 1,108 to 1,581 s each on 16 vCPUs (AMD EPYC).", "r²SCAN relaxation in our DFT code, 4 runs (126 to 222 atoms): 404 to 961 s each on 16 vCPUs (AMD EPYC).", "r²SCAN single point in our DFT code (212 atoms): 1,123 s on 16 vCPUs (AMD EPYC).", "r²SCAN single point in our DFT code, 3 runs (126 to 222 atoms): 95 to 374 s each on 16 vCPUs (AMD EPYC, Intel Xeon)."]}